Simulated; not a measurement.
{"formula": "ThIr2Ge2", "space_group": "P4/nmm", "property": "Mössbauer parameters", "of": {"nucleus": "193Ir"}, "method": {"name": "r²SCAN", "program": "dft", "known_error": "These runs use's own PAW data, which differ from the ground state's."}, "notes": ["Spin–orbit coupling is left out, which can move the gradients at and beside Th and Ir. In our tests it moved some heavy elements' by next to nothing, and Bi's in Bi₂Se₃ by over half."], "caution": "Some of these results are doubtful; see the notes after them.", "values": {"sites": {"Ir1": {"isomer_shift_mm_per_s": -0.53, "quadrupole_splitting_mm_per_s": -1.4, "Vzz_1e21_V_per_m2": -9.1, "asymmetry": 0, "Vzz_axis": "along c"}, "Ir2": {"isomer_shift_mm_per_s": 0.67, "quadrupole_splitting_mm_per_s": 0.1}}, "mean_isomer_shift_mm_per_s": 0.07}, "structure": {"origin_choice": 2, "cell": {"a": 4.26, "c": 10.115}, "sites": [["Th", "2c", 0.25, 0.25, 0.2542], ["Ir", "2a", 0.75, 0.25, 0], ["Ir", "2c", 0.25, 0.25, 0.6273], ["Ge", "2b", 0.75, 0.25, 0.5], ["Ge", "2c", 0.25, 0.25, 0.8682]], "relaxed_in": "r²SCAN", "starting_structure": "a calculated one from the Materials Project"}, "ground_state": {"method": "r²SCAN", "program": "dft", "energy_above_hull_meV_per_atom": 0, "magnetic_order": "none"}, "notes_on_the_results": {"notes": ["The parameters are for atoms at rest. Velocities are for the γ ray of 73 keV. The splitting has the sign of eQVzz, for the ground level's tabulated quadrupole moment Q of +751 mb (Stone, IAEA, INDC(NDS)-0833, 2021). A site's number counts its element's sites in the structure's order.", "At Ir2, a coarser mesh of k-points changes the quadrupole splitting by 0.05 mm/s.", "So its gradient, in 10²¹ V/m², isn't given as a value: Vzz = +0.62 along c (towards a neighbouring Ge) and η = 0.", "By Löwdin's projections in the DFT code, Ir1's d orbitals hold 8.04 electrons, and dxy + dx²−y² − (dxz + dyz)/2 − dz² is −0.17, with z along the axis of Vzz; Ir2's d orbitals hold 8.07 electrons, and dxy + dx²−y² − (dxz + dyz)/2 − dz² is −0.07, with z along the axis of Vzz. These counts move charge from anions to cations, so they compare only between sites with like neighbours, and to about 0.03 electron. A positive imbalance makes Vzz more positive, but uneven p orbitals, which aren't counted, often outweigh it.", "The isomer shift is against Ir metal, from the density at the nucleus by a straight line that is fitted to the measured shifts of 7 sites. So few sites make the known error itself unsure, and five of them are complex ions, which we calculated in salts of our own choice."]}, "run_times": {"this_property": ["r²SCAN single point with electric field gradients (10 atoms, 2,250 k-points): 2.7 min on 4 vCPUs (Intel Xeon).", "r²SCAN single point with electric field gradients on a coarser k-mesh as a check (10 atoms, 1,024 k-points): 90 s on 4 vCPUs (Intel Xeon).", "r²SCAN single point (10 atoms, 486 k-points): 25 s on 4 vCPUs (AMD EPYC).", "Together these used 19 vCPU-minutes."]}}